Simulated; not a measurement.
{"formula": "CrVO4", "space_group": "Cmcm", "property": "surface energy and band edges", "of": {"face": "(1 1 2)", "termination": "2 O, with O at 0.12 Å beneath it as cut"}, "method": {"name": "r²SCAN+U (U = 1 eV on Cr and 1 eV on V) on a slab, with HSE06 for the band edges that are marked so", "program": "dft", "known_error": "Magnets with a gap are untested, and on ten faces of other crystals ionisation energies were on average 0.8 eV too low in r²SCAN and 0.4 eV off in HSE06, and up to 1.7 and 1.1 too low. No slab in those tests had a U."}, "notes": ["The slab was started in the crystal's magnetic order, and no other was tried at the face.", "The band edges are the crystal's own, and leave out the face's states in the gap.", "The moments are sizes, for each element's outermost atoms, however deep those lie. Each is within a sphere whose radius is about 0.4 of its atom's shortest bond, so a change in that bond at the face changes the value by that alone.", "The cut breaks 7.3 Cr–O (2.00 Å) and 3.6 V–O (1.65 Å) bonds per nm², for the two new faces together.", "With a U, the d or f electrons at a face may have several states, and no other was sought.", "The slab is bare and stoichiometric. A learned potential (PET-OMat) chose its cut and starting positions, from which r²SCAN+U relaxed it, with its middle held. A reconstruction may have been missed.", "The remaining notes are on the crystal's structure and ground state.", "In our tests on oxides, the gap in r²SCAN with a U missed measured ones by 0.5 eV on average, and was about as often too wide as too narrow.", "r²SCAN+U can choose the wrong magnetic order, or give one to a crystal that really has none."], "caution": "Some of these results are doubtful; see the notes after them.", "structure": {"cell": {"a": 5.57, "b": 8.249, "c": 6.014}, "sites": [["Cr", "4a", 0, 0, 0], ["V", "4c", 0, 0.3561, 0.25], ["O", "8f", 0, 0.2362, 0.0297], ["O", "8g", 0.2349, 0.9787, 0.25]], "relaxed_in": "r²SCAN+U (U = 1 eV on Cr and 1 eV on V)", "starting_structure": "a measured one from the Crystallography Open Database", "slab": {"atoms": 84, "thickness_A": 17.6, "surface_cell": {"a": 4.98, "b": 11.09, "gamma": 96.5}}}, "values": {"surface_energy_J_per_m2": 1.04, "ionisation_energy_eV": 7.45, "electron_affinity_eV": 5.01, "ionisation_energy_hse06_eV": 8.42, "electron_affinity_hse06_eV": 4.65, "gap_at_face_eV": 1.58, "filled_surface_states_above_valence_top_eV": 0.55, "empty_surface_states_below_conduction_bottom_eV": 0.31, "tensile_surface_stress_averaged_over_directions_N_per_m": 2.4, "outer_atoms_move_out_from_slab_middle_A": {"O": {"least": 0.09, "greatest": 0.64}}, "moment_within_spheres_of_topmost_atoms_μB": {"Cr": 2.34}, "their_moment_within_spheres_in_the_crystal_μB": {"Cr": 2.38}}, "ground_state": {"method": "r²SCAN+U", "program": "dft", "energy_above_hull_meV_per_atom": 0, "magnetic_order": "antiferromagnetic"}, "notes_on_the_results": {"notes": ["Relaxing forms new V–O bonds of 1.75 Å in place of severed ones.", "It moves O atoms by up to 1.9 Å, so the values are of a face that has rearranged, and may no longer end as it was cut.", "Another cut of this face gives 1.08 J/m²."]}, "run_times": {"this_property": ["The learned potential PET-OMat, first guess at the structure, which DFT may not use (12 atoms): 12 s on 4 vCPUs (Intel Xeon).", "The learned potential PET-OMat, screening and relaxations of candidate slabs, 3 runs (at most 96 atoms): from 2.6 min (1 face) to 7.5 min (13 faces) on 16 vCPUs, summing to 13 min.", "r²SCAN+U relaxation in a fixed cell, 8 runs (spin-polarised, cell with vacuum): from 44 s (48 atoms, 8 k-points, 6 steps) to 1.9 min (84 atoms, 10 k-points, 6 steps) on 16 vCPUs (AMD EPYC), summing to 11 min.", "r²SCAN+U single point, 14 runs (spin-polarised): from 13 s (24 atoms, 60 k-points) to 2.7 min (84 atoms, 18 k-points, cell with vacuum) on 16 vCPUs (AMD EPYC), summing to 12 min.", "r²SCAN+U single point, 2 runs (12 atoms, spin-polarised): 18 s (96 k-points) and 22 s (100 k-points) on 4 vCPUs (AMD EPYC).", "r²SCAN+U single point with band energies, 4 runs (spin-polarised, cell with vacuum): from 2.0 min (72 atoms, 15 k-points, bands at 22 k-points) to 3.2 min (60 atoms, 16 k-points, bands at 29 k-points) on 16 vCPUs (AMD EPYC), summing to 11 min.", "r²SCAN+U single point with band energies (12 atoms, 64 k-points, bands at 1 k-point, spin-polarised): 12 s on 4 vCPUs (AMD EPYC).", "HSE06 single point with band energies (12 atoms, 64 k-points, bands at 3 k-points, spin-polarised): 34 s on 16 vCPUs (AMD EPYC).", "HSE06 single point, 3 runs (6 k-points, spin-polarised, cell with vacuum): from 13 min (36 atoms) to 88 min (60 atoms) on 16 vCPUs (AMD EPYC), summing to 2.2 h.", "HSE06 single point, unfinished (60 atoms, 8 k-points, spin-polarised, cell with vacuum): 5.0 h on 16 vCPUs (AMD EPYC).", "Together these used 128 vCPU-hours.", "These runs were for 4 cuts of its faces together."]}}